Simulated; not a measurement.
{"formula": "MgGaAlTe4", "space_group": "I-4", "property": "spin–orbit splittings at the band edges", "method": {"name": "r²SCAN with spin–orbit coupling", "program": "dft", "known_error": "In our tests on 11 semiconductors with no atom heavier than tellurium, r²SCAN's split-off energies were typically 5% under the measured ones (in Carrier and Wei, arXiv:cond-mat/0403409), while its gaps are usually too narrow, and its spin splittings have had only one test against measurement (Sakano et al., arXiv:1205.3005)."}, "notes": ["The bands, and so the gap, were made self-consistent with spin–orbit coupling, with no atom moved.", "Coordinates of k are in the reciprocal axes of the conventional cell.", "The remaining notes are on the crystal's structure and ground state.", "The gap in r²SCAN+rVV10 is typically 20 to 30% too narrow, by our tests.", "With spin–orbit coupling a gap in r²SCAN+rVV10 is usually too narrow, so it needn't be nearer the real one than the gap without."], "structure": {"cell": {"a": 6.183, "c": 11.766}, "sites": [["Mg", "2a", 0, 0, 0], ["Ga", "2c", 0, 0.5, 0.25], ["Al", "2b", 0, 0, 0.5], ["Te", "8g", 0.2291, 0.2472, 0.6358]], "relaxed_in": "r²SCAN+rVV10", "starting_structure": "a calculated one from the Open Quantum Materials Database"}, "values": {"r²SCAN_gap_without_the_coupling_eV": 1.81, "r²SCAN_gap_with_the_coupling_eV": 1.56, "valence_top_at": "near k = (0.02, 0.01, 0.01)", "conduction_bottom_at": "zone-boundary point k = (0, 0, 1)", "valence_split_off_energy_eV": 0.81, "valence_spin_splitting_meV": 14, "valence_spin_splitting_coefficient_α_eV_Å": 0.27, "conduction_spin_splitting_meV": 0, "conduction_spin_splitting_coefficient_α_eV_Å": 0.06}, "ground_state": {"method": "r²SCAN+rVV10", "program": "dft", "energy_above_hull_meV_per_atom": 2, "magnetic_order": "none"}, "notes_on_the_results": {"notes": ["Without the coupling, the valence edge at Γ has three levels within 36 meV. With it, the second pair of levels there lies 26 meV lower than the first, and the third 819 meV lower. That fits one threefold level which the crystal field has split, with a split-off energy of 806 meV, though the levels' orbitals weren't examined.", "Without the coupling, the conduction edge isn't a threefold level that lies clear of the other bands, so it gets no split-off energy.", "Spins at the valence edge: the band's two branches lie 14 meV apart. The edge lies 0.024 Å⁻¹ from Γ, where time reversal makes them meet, and 2.6 meV higher than the band there. Near Γ they part by 2αk, with a linear coefficient α of 0.27 eV Å across [0 0 1] and next to nothing along it. The spins turn the opposite way to k as k goes round the point, in Dresselhaus's pattern. Their component along any one axis makes up at most 50% of their squared length, with each direction of k weighted by its splitting squared. Rashba's pattern makes up 0% of the spins' squared length, with the same weights.", "Spins at the conduction edge: the band's two branches lie within 1 meV of each other. Near the zone-boundary point k = (0, 0, 1) they part by 2αk, with a linear coefficient α of 0.06 eV Å across [0 0 1] and next to nothing along it. The spins turn the opposite way to k as k goes round the point, in Dresselhaus's pattern. Their component along any one axis makes up at most 50% of their squared length, with each direction of k weighted by its splitting squared. Rashba's pattern makes up 0% of the spins' squared length, with the same weights."]}, "run_times": {"this_property": ["r²SCAN single point, 2 runs (7 atoms): 8 s (4×4×4 k-mesh) and 13 s (200 k-points) on 4 vCPUs (AMD EPYC).", "r²SCAN single point with band energies, 2 runs (7 atoms, 4×4×4 k-mesh): 14 s (bands at 27 k-points) and 18 s (bands at 62 k-points) on 4 vCPUs (AMD EPYC).", "r²SCAN+SOC single point with band energies (7 atoms, 4×4×4 k-mesh, with a search for the band edges over many further k-points): 21 s on 16 vCPUs (AMD EPYC).", "Together these used 9.1 vCPU-minutes."]}}